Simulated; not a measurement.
{"formula": "Co3O4", "space_group": "Fd-3m", "property": "formation and cohesive energy", "units": {"formation energy": "eV per atom", "cohesive energy": "eV per atom"}, "notes": ["The measured volume is a single paper's, mostly at room temperature, and other papers' can differ from it by 1 or 2%.", "These energies are for 0 K, without zero-point motion, and without spin–orbit coupling unless their method names it.", "The starting structure is a measured one from the Crystallography Open Database, with 14 atoms in the primitive cell.", "The ground states with a U are in r²SCAN+U (U = 2.3 eV on Co) and PBE+U (U = 3.32 eV on Co).", "Each ground state has the lowest of a few collinear magnetic orders, which needn't be the real crystal's.", "A method without structure_from relaxed the crystal itself. Its time sums all of its runs on this crystal, with any search of magnetic orders. A method with structure_from starts from that ground state, whose runs its time leaves out, and so does one with relaxed_again_from, which then relaxes the crystal by its own method. Runs on elements and free atoms, which many crystals share, are mostly left out too. Machines differ, so like runs' times can differ severalfold. K-points are counted before symmetry."], "caution": "Some of these results are doubtful; see the notes after them.", "calculated": {"the local density approximation": [{"method": "LDA", "program": "our DFT code", "notes": ["The ground state's runs didn't search the filling of the open d or f shell, so a state of lower energy, perhaps with a gap, may have been missed.", "Its PAW files were made for PBE, and in tests two programs' LDA formation energies typically differed by 0.01 eV per atom, and by 0.02 in oxides."], "values": {"formation energy": -1.291}, "magnetic_order": "antiferromagnetic", "vCPU_hours": 1.3, "longest_run": "Our DFT code, LDA single point with band energies (14 atoms, 9×9×9 k-mesh, bands at 46 k-points, spin-polarised): 82 s on 4 vCPUs (Intel Xeon)"}], "GGAs": [{"method": "BLYP", "program": "our DFT code", "values": {"formation energy": -1.163}, "magnetic_order": "antiferromagnetic", "vCPU_hours": 0.63, "longest_run": "Our DFT code, BLYP single point (14 atoms, 5×5×5 k-mesh, spin-polarised, light settings): 1.8 min on 4 vCPUs (Intel Xeon)"}, {"method": "PBE", "program": "our DFT code", "values": {"formation energy": -1.018}, "magnetic_order": "antiferromagnetic", "vCPU_hours": 0.78, "longest_run": "Our DFT code, PBE single point (14 atoms, 5×5×5 k-mesh, spin-polarised, light settings): 3.4 min on 4 vCPUs (Intel Xeon)"}, {"method": "PBEsol", "program": "our DFT code", "values": {"formation energy": -1.069}, "magnetic_order": "antiferromagnetic", "vCPU_hours": 0.38, "longest_run": "Our DFT code, PBEsol single point (14 atoms, 5×5×5 k-mesh, spin-polarised, light settings): 55 s on 4 vCPUs (Intel Xeon)"}, {"method": "revPBE", "program": "our DFT code", "values": {"formation energy": -0.883}, "magnetic_order": "antiferromagnetic", "vCPU_hours": 0.76, "longest_run": "Our DFT code, revPBE single point (14 atoms, 5×5×5 k-mesh, spin-polarised, light settings): 2.8 min on 4 vCPUs (Intel Xeon)"}, {"method": "RPBE", "program": "our DFT code", "values": {"formation energy": -0.875}, "magnetic_order": "antiferromagnetic", "vCPU_hours": 0.67, "longest_run": "Our DFT code, RPBE single point (14 atoms, 5×5×5 k-mesh, spin-polarised, light settings): 1.9 min on 4 vCPUs (Intel Xeon)"}], "GGAs with dispersion forces": [{"method": "BEEF-vdW", "program": "VASP 6.6.1", "values": {"formation energy": -1.027}, "magnetic_order": "antiferromagnetic"}, {"method": "optB86b-vdW", "program": "VASP 6.6.1", "values": {"formation energy": -1.182}, "magnetic_order": "antiferromagnetic"}, {"method": "optB88-vdW", "program": "VASP 6.6.1", "values": {"formation energy": -1.281}, "magnetic_order": "antiferromagnetic"}, {"method": "PBE+D3", "program": "our DFT code", "caution": "Some of these results are doubtful; see the notes after them.", "values": {"formation energy": -1.045}, "magnetic_order": "antiferromagnetic", "vCPU_hours": 0.46, "longest_run": "Our DFT code, PBE+D3 single point (14 atoms, 5×5×5 k-mesh, spin-polarised, light settings): 92 s on 4 vCPUs (Intel Xeon)"}, {"method": "rev-vdW-DF2", "program": "VASP 6.6.1", "values": {"formation energy": -1.172}, "magnetic_order": "antiferromagnetic"}, {"method": "revPBE+D3", "program": "our DFT code", "caution": "Some of these results are doubtful; see the notes after them.", "values": {"formation energy": -0.942}, "magnetic_order": "antiferromagnetic", "vCPU_hours": 0.61, "longest_run": "Our DFT code, revPBE+D3 single point (14 atoms, 5×5×5 k-mesh, spin-polarised, light settings): 1.7 min on 4 vCPUs (Intel Xeon)"}, {"method": "rVV10", "program": "VASP 6.6.1", "values": {"formation energy": -1.233}, "magnetic_order": "antiferromagnetic"}, {"method": "vdW-DF-cx", "program": "VASP 6.6.1", "values": {"formation energy": -1.119}, "magnetic_order": "antiferromagnetic"}, {"method": "vdW-DF2", "program": "VASP 6.6.1", "values": {"formation energy": -1.377}, "magnetic_order": "antiferromagnetic"}, {"method": "vdW-DF3-opt2", "program": "VASP 6.6.1", "values": {"formation energy": -1.205}, "magnetic_order": "antiferromagnetic"}], "meta-GGAs": [{"method": "LAK", "program": "VASP 6.6.1", "values": {"formation energy": -1.516}, "magnetic_order": "antiferromagnetic"}, {"method": "MS2", "program": "VASP 6.6.1", "values": {"formation energy": -1.466}, "magnetic_order": "antiferromagnetic", "notes_on_the_results": {"notes": ["Its formation energy is from ferromagnetic fcc Co (space group Fm-3m, not its usual form) and O₂ molecules."]}}, {"method": "revTPSS", "program": "VASP 6.6.1", "notes": ["In our tests this functional took one or more elements, which it isn't run on, to energies that seem too low by over 0.1 eV per atom. A compound could do the same."], "values": {"formation energy": -1.073}, "magnetic_order": "antiferromagnetic"}, {"method": "r²SCAN", "program": "our DFT code", "notes": ["Its formation energy is from ferromagnetic fcc Co (space group Fm-3m, lower in r²SCAN than its usual form) and O₂ molecules."], "values": {"formation energy": -1.365, "cohesive energy": 5.01}, "magnetic_order": "antiferromagnetic", "vCPU_hours": 1.8, "longest_run": "Our DFT code, r²SCAN single point with band energies (28 atoms, 256 k-points, bands at 47 k-points, spin-polarised): 95 s on 16 vCPUs (Intel Xeon)"}, {"method": "r²SCAN", "program": "VASP 6.6.1", "notes": ["Its formation energy is from ferromagnetic fcc Co (space group Fm-3m, lower in r²SCAN than its usual form) and O₂ molecules."], "values": {"formation energy": -1.367, "cohesive energy": 4.98}, "magnetic_order": "antiferromagnetic"}, {"method": "r²SCAN+D3", "program": "our DFT code", "caution": "Some of these results are doubtful; see the notes after them.", "values": {"formation energy": -1.381}, "magnetic_order": "antiferromagnetic", "vCPU_hours": 1.7, "longest_run": "Our DFT code, r²SCAN+D3 single point with band energies (28 atoms, 256 k-points, bands at 62 k-points, spin-polarised): 83 s on 16 vCPUs (Intel Xeon)"}, {"method": "r²SCAN+D4", "program": "our DFT code", "values": {"formation energy": -1.399}, "magnetic_order": "antiferromagnetic", "vCPU_hours": 1.6, "longest_run": "Our DFT code, r²SCAN+D4 single point with band energies (28 atoms, 256 k-points, bands at 62 k-points, spin-polarised): 82 s on 16 vCPUs (Intel Xeon)"}, {"method": "r²SCAN+rVV10", "program": "our DFT code", "values": {"formation energy": -1.41, "cohesive energy": 5.18}, "magnetic_order": "antiferromagnetic", "vCPU_hours": 1.9, "longest_run": "Our DFT code, r²SCAN+rVV10 single point with band energies (28 atoms, 256 k-points, bands at 47 k-points, spin-polarised): 2.0 min on 16 vCPUs (Intel Xeon)", "notes_on_the_results": {"notes": ["Its formation energy is from ferromagnetic fcc Co (space group Fm-3m, lower in r²SCAN+rVV10 than its usual form) and O₂ molecules."]}}], "functionals with a Hubbard U": [{"method": "PBE+U", "program": "our DFT code", "is_fitted_to_such_measurements": true, "notes": ["The reference energies of O₂, F₂, Cl₂ and each metal with a U, and most values of U, were fitted to measured formation enthalpies, which may have included this crystal's."], "values": {"formation energy": -1.32}, "magnetic_order": "antiferromagnetic", "vCPU_hours": 1.8, "longest_run": "Our DFT code, PBE+U single point (14 atoms, 4×4×4 k-mesh, spin-polarised): 2.2 min on 4 vCPUs (Intel Xeon)"}, {"method": "r²SCAN+U", "program": "our DFT code", "is_fitted_to_such_measurements": true, "notes": ["The reference energies of O₂, F₂, Cl₂ and each metal with a U, and most values of U, were fitted to measured formation enthalpies, which may have included this crystal's."], "values": {"formation energy": -1.309}, "magnetic_order": "antiferromagnetic", "vCPU_hours": 4.3, "longest_run": "Our DFT code, r²SCAN+U single point (14 atoms, 5×5×5 k-mesh, spin-polarised, light settings): 8.3 min on 4 vCPUs (Intel Xeon)"}], "hybrid functionals": [{"method": "B3LYP", "program": "our DFT code", "values": {"formation energy": -1.556}, "magnetic_order": "antiferromagnetic", "vCPU_hours": 11, "longest_run": "Our DFT code, B3LYP relaxation (28 atoms, 32 k-points, spin-polarised, 5 steps): 9.4 min on 32 vCPUs (AMD EPYC)"}, {"method": "HSE06", "program": "our DFT code", "values": {"formation energy": -1.459}, "magnetic_order": "antiferromagnetic", "vCPU_hours": 13, "longest_run": "Our DFT code, HSE06 single point with band energies (28 atoms, 32 k-points, bands at 2 k-points, spin-polarised): 8.3 min on 16 vCPUs (AMD EPYC)"}, {"method": "HSE06+D3", "program": "our DFT code", "caution": "Some of these results are doubtful; see the notes after them.", "values": {"formation energy": -1.471}, "magnetic_order": "antiferromagnetic", "vCPU_hours": 18, "longest_run": "Our DFT code, HSE06+D3 relaxation (28 atoms, 32 k-points, spin-polarised, 4 steps): 18 min on 32 vCPUs (Intel Xeon)"}, {"method": "HSEsol", "program": "our DFT code", "values": {"formation energy": -1.514}, "magnetic_order": "antiferromagnetic", "vCPU_hours": 14, "longest_run": "Our DFT code, HSEsol relaxation (28 atoms, 32 k-points, spin-polarised, 5 steps): 11 min on 32 vCPUs (Intel Xeon)"}, {"method": "PBE0", "program": "our DFT code", "values": {"formation energy": -1.474}, "magnetic_order": "antiferromagnetic", "vCPU_hours": 17, "longest_run": "Our DFT code, PBE0 relaxation (28 atoms, 32 k-points, spin-polarised, 4 steps): 16 min on 32 vCPUs (Intel Xeon)"}, {"method": "r²SCAN0", "program": "our DFT code", "values": {"formation energy": -1.692}, "magnetic_order": "antiferromagnetic", "vCPU_hours": 18, "longest_run": "Our DFT code, r²SCAN0 single point with band energies (28 atoms, 32 k-points, bands at 2 k-points, spin-polarised): 14 min on 16 vCPUs (Intel Xeon)", "notes_on_the_results": {"notes": ["Its formation energy is from hcp Co (space group P6_3/mmc, antiferromagnetic in the lowest state that our search found in r²SCAN0, unlike the real metal) and O₂ molecules."]}}, {"method": "r²SCANh", "program": "our DFT code", "values": {"formation energy": -1.498}, "magnetic_order": "antiferromagnetic", "vCPU_hours": 16, "longest_run": "Our DFT code, r²SCANh relaxation (28 atoms, 32 k-points, spin-polarised, 4 steps): 15 min on 32 vCPUs (Intel Xeon)"}]}, "without_a_value": [{"methods": ["AM05 in VASP"], "why": "It ran, and gave no value of this that we count. Its report says: Elemental O couldn't be calculated in AM05, so there is no formation energy."}, {"methods": ["SCAN in VASP"], "why": "Our set-up doesn't run it."}, {"methods": ["OFR2 in VASP"], "why": "Our set-up doesn't run it."}, {"methods": ["r²SCAN-L in VASP"], "why": "Our set-up doesn't run it."}], "notes_on_the_results": {"notes_on_several_methods": [{"methods": ["PBE+D3", "revPBE+D3", "r²SCAN+D3", "HSE06+D3"], "note": "D3's coefficients change steeply with this crystal's size, which may have given it a false cell, energy, modulus or magnetic order."}]}}